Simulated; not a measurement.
{"formula": "La15In4Ga", "space_group": "P4/mmm", "property": "electric field gradients and quadrupole couplings", "method": {"name": "r²SCAN", "program": "dft", "known_error": "In our tests on 74 crystals, none a known magnet or with a U, 83 quadrupole couplings lay typically 10% from the measured ones, but small ones can be far off, and in four salts with nearly degenerate d orbitals Fe's Mössbauer splittings were mostly 1.6 to 3 times too large."}, "notes": ["The gradients are for atoms at rest. Vzz is the tensor's principal value of largest size. A coupling is the size of eQVzz/h, for the isotope's tabulated quadrupole moment Q (Stone, IAEA, INDC(NDS)-0833, 2021). A site's number counts its element's sites in the structure's order.", "Spin–orbit coupling is left out, which can move the gradients at and beside In. In our tests it moved some heavy elements' by next to nothing, and Bi's in Bi₂Se₃ by over half.", "The gradients are those of the magnetic state, whose order, uneven filling of the orbitals or slight distortion can give a site a gradient or an asymmetry that the structure's symmetry forbids. Where it makes a site's atoms differ, the largest is given. An NQR line leaves out the hyperfine field of that order, which would split it."], "caution": "The crystal's structure or ground state is in some doubt; see the notes after the results.", "values": {"sites": {"La1": {"Vzz_1e21_V_per_m2": 12.9, "asymmetry": 0.0, "isotope": "139La", "quadrupole_coupling_size_MHz": 64.3, "highest_NQR_line_MHz": 13.8}, "La2": {"Vzz_1e21_V_per_m2": 14.8, "asymmetry": 0.03, "isotope": "139La", "quadrupole_coupling_size_MHz": 73.9, "highest_NQR_line_MHz": 15.8}, "La3": {"Vzz_1e21_V_per_m2": 15.4, "asymmetry": 0.0, "isotope": "139La", "quadrupole_coupling_size_MHz": 76.8, "highest_NQR_line_MHz": 16.5}, "La4": {"Vzz_1e21_V_per_m2": 16.0, "asymmetry": 0.0, "isotope": "139La", "quadrupole_coupling_size_MHz": 79.7, "highest_NQR_line_MHz": 17.1}, "La5": {"Vzz_1e21_V_per_m2": 16.1, "asymmetry": 0.08, "isotope": "139La", "quadrupole_coupling_size_MHz": 80.4, "highest_NQR_line_MHz": 17.2}, "La6": {"Vzz_1e21_V_per_m2": 15.0, "asymmetry": 0.06, "isotope": "139La", "quadrupole_coupling_size_MHz": 74.8, "highest_NQR_line_MHz": 16.0}, "In1": {"Vzz_1e21_V_per_m2": 0.29, "asymmetry": 0.0, "isotope": "115In", "quadrupole_coupling_size_MHz": 5.4, "highest_NQR_line_MHz": 0.901}, "In2": {"Vzz_1e21_V_per_m2": 0.49, "asymmetry": 0.0, "isotope": "115In", "quadrupole_coupling_size_MHz": 9.13, "highest_NQR_line_MHz": 1.52}, "Ga": {"Vzz_1e21_V_per_m2": -1.07, "asymmetry": 0.0, "Vzz_axis": "along c", "isotope": "69Ga", "quadrupole_coupling_size_MHz": 4.42, "highest_NQR_line_MHz": 2.21}}}, "structure": {"cell": {"a": 5.05, "c": 25.232}, "sites": [["La", "1a", 0, 0, 0], ["La", "2e", 0, 0.5, 0.5], ["La", "2g", 0, 0, 0.1959], ["La", "2g", 0, 0, 0.3989], ["La", "4i", 0, 0.5, 0.0953], ["La", "4i", 0, 0.5, 0.2978], ["In", "2h", 0.5, 0.5, 0.197], ["In", "2h", 0.5, 0.5, 0.3988], ["Ga", "1c", 0.5, 0.5, 0]], "relaxed_in": "r²SCAN", "starting_structure": "a calculated one from the Alexandria database"}, "ground_state": {"method": "r²SCAN", "program": "dft", "energy_above_hull_meV_per_atom": 21, "magnetic_order": "ferromagnetic", "kind_of_order_is_decided_in_this_method": false}, "notes_on_the_results": {"notes": ["By Löwdin's projections, Ga's p orbital along the axis of Vzz holds 0.79 electrons, and the two across it 0.77 each on average. These counts move charge from anions to cations, so they compare only between sites with like neighbours, and to about 0.03 electron. In our tests an imbalance of under 0.2 electron followed the gradient poorly.", "At La1, La2, La3, La4, La5, La6, In1 and In2, a coarser mesh of k-points may change the gradient by up to a quarter, or by 0.04 × 10²¹ V/m² where it is small.", "The remaining notes are on the crystal's structure and ground state.", "The magnetic order is undecided, since the lowest states are too close to rank with confidence. DFT often gives a metal weak moments that the real one lacks, so this one's may not be real."]}, "run_times": {"this_property": ["r²SCAN single point with electric field gradients, 2 runs (20 atoms, spin-polarised): 94 s (144 k-points) and 1.8 min (324 k-points) on 16 vCPUs (AMD EPYC).", "r²SCAN single point (20 atoms, 507 k-points, spin-polarised): 3.9 min on 16 vCPUs (AMD EPYC).", "Together these used 1.9 vCPU-hours."]}}